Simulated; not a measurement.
{"formula": "Cd3BeTe4", "space_group": "P-43m", "property": "lattice thermal conductivity", "of": {"temperature_K": 300}, "method": {"name": "the phonons' Boltzmann equation with three-phonon, four-phonon and isotope scattering, and wave-like tunnelling between branches, on forces from r²SCAN+rVV10", "program": "The DFT code, phono3py 4.13 and FourPhonon 1.3, with our own scripts for the force constants", "known_error": "In our test of r²SCAN near 300 K on 44 crystals that are bonded in three dimensions, it lay typically 13% above single crystals' measured values and 50% above polycrystals', and one in ten was off by a factor of 2."}, "notes": ["Cd and Be are ordered here on sites with like surroundings, over which a real sample may mix them at random. The conductivity is the ordered model's. Scattering by disorder is left out, so the disordered alloy's may be several times lower, above all where it mixes unlike masses.", "The conductivity is a mean over directions, for the perfect lattice as it is at 0 K, whether or not that survives to this temperature.", "The force constants were fitted to the forces in 78 randomly displaced supercells, with Born charges found by perturbation theory with r²SCAN.", "The strongest bonds set the cubic forces' share, which says little of a loosely held atom.", "The carriers' medians are weighted by the heat that each mode carries, and that of the free path needn't be the product of the other two. These medians follow whichever modes still carry the heat, so more scattering can raise them.", "Branches are counted from the lowest at each wavevector.", "The phonons' mesh has 1,331 wavevectors, and a listed mode's share of the heat is that of all its equivalent wavevectors together. The modes nearest Γ also stand for the longer waves that the mesh misses, so their shares, and those of the lowest frequencies, depend on the mesh. The four-phonon rates are sampled at random, so the lifetime and share of a mode that is scattered mostly that way can be far off.", "Tunnelling between branches is in the conductivity, and is left out of the shares of the heat and of the medians.", "The grains' walls are taken to scatter every phonon.", "Wavevectors q are in the reciprocal axes of the conventional cell.", "The values leave out spin–orbit coupling.", "The remaining notes are on the crystal's structure and ground state.", "The gap in r²SCAN+rVV10 is typically 20 to 30% too narrow, by our tests.", "With spin–orbit coupling a gap in r²SCAN+rVV10 is usually too narrow, so it needn't be nearer the real one than the gap without."], "caution": "Some of these results are doubtful; see the notes after them.", "values": {"conductivity_W_per_m_K": 4.5, "isotopically_pure_conductivity_W_per_m_K": 4.6, "conductivity_in_100_nm_grains_W_per_m_K": 2.5, "frequency_below_which_heat_is_carried_in_100_nm_grains_cm-1": {"50%": 38, "90%": 87}, "percent_of_heat_by_the_lowest_three_branches_in_100_nm_grains": 52, "lattice_thermal_diffusivity_mm2_per_s": 3.6, "isochoric_heat_capacity_MJ_per_m3_K": 1.26, "heat_carriers": {"median_free_path_nm": 70, "median_speed_km_per_s": 1.6, "median_lifetime_ps": 43, "percent_of_heat_capacity_that_carries_half_the_heat": 1.4}, "frequency_below_which_heat_is_carried_cm-1": {"50%": 31, "90%": 63}, "percent_of_heat_by_frequency_cm-1": {"0 to 20": 29, "20 to 40": 40, "40 to 60": 19, "60 to 80": 5, "80 to 100": 2, "100 to 120": 2, "over 120": 3}, "percent_of_heat_by_branch": {"1": 26, "2": 23, "3": 20, "4": 2, "5": 2, "6": 10, "7 to 24": 17}, "modes_that_carry_the_most_heat": [{"branch": 3, "at": "q = (1/11, 0, 0)", "equivalent_wavevectors": 6, "frequency_cm-1": 16, "speed_km_per_s": 3.3, "lifetime_ps": 170, "percent_of_heat": 5.8}, {"branch": 3, "at": "q = (1/11, 1/11, 0)", "equivalent_wavevectors": 12, "frequency_cm-1": 24, "speed_km_per_s": 3.4, "lifetime_ps": 91, "percent_of_heat": 5.6}, {"branch": 2, "at": "q = (1/11, 0, 0)", "equivalent_wavevectors": 6, "frequency_cm-1": 9, "speed_km_per_s": 1.9, "lifetime_ps": 380, "percent_of_heat": 4.3}, {"branch": 1, "at": "q = (1/11, 0, 0)", "equivalent_wavevectors": 6, "frequency_cm-1": 9, "speed_km_per_s": 1.9, "lifetime_ps": 380, "percent_of_heat": 4.3}, {"branch": 3, "at": "q = (2/11, 1/11, 0)", "equivalent_wavevectors": 24, "frequency_cm-1": 36, "speed_km_per_s": 3.0, "lifetime_ps": 43, "percent_of_heat": 3.2}, {"branch": 1, "at": "q = (1/11, 1/11, 0)", "equivalent_wavevectors": 12, "frequency_cm-1": 9, "speed_km_per_s": 1.4, "lifetime_ps": 310, "percent_of_heat": 3.0}, {"branch": 1, "at": "q = (2/11, 1/11, 0)", "equivalent_wavevectors": 24, "frequency_cm-1": 17, "speed_km_per_s": 1.8, "lifetime_ps": 95, "percent_of_heat": 2.5}, {"branch": 2, "at": "q = (1/11, 1/11, 0)", "equivalent_wavevectors": 12, "frequency_cm-1": 15, "speed_km_per_s": 2.0, "lifetime_ps": 78, "percent_of_heat": 1.8}], "heat_capacity_weighted_anharmonic_linewidth_percent_of_frequency": 1.2, "cubic_forces_at_classical_thermal_displacements_percent_of_harmonic": 22, "four_phonon_percent_of_heat_carrying_phonons_scattering": 22, "tunnelling_percent_of_conductivity": 2}, "structure": {"cell": {"a": 6.294}, "sites": [["Cd", "3c", 0, 0.5, 0.5], ["Be", "1a", 0, 0, 0], ["Te", "4e", 0.2278, 0.2278, 0.2278]], "relaxed_in": "r²SCAN+rVV10", "starting_structure": "a calculated one, made by putting other elements into a structure from the Materials Project or the Crystallography Open Database and relaxing it with the learned potential PET-OMat"}, "ground_state": {"method": "r²SCAN+rVV10", "program": "dft", "energy_above_hull_meV_per_atom": 30, "magnetic_order": "none"}, "notes_on_the_results": {"notes": ["The conductivity would be 84% higher without four-phonon scattering, and 1% lower in the relaxation-time approximation. The rise without four-phonon scattering is more than those collisions' share suggests, partly since it rests on modes with little other scattering, which are sampled coarsely.", "Our own correction for the longest sound waves, which phono3py's mesh samples poorly, gives 11% of the conductivity.", "Tunnelling isn't calculated again for the mean values without four-phonon scattering, with one isotope of each element and in grains, but is held at 0.10 W/(m K).", "By the fitted force constants, the lowest optical mode at Γ is 36 cm⁻¹, with 58% of its kinetic energy on Cd and 42% on Te; and the lowest mode of the waves that double the cell, at R, is 31 cm⁻¹, with 51% of its kinetic energy on Cd and 49% on Te. Under 40 cm⁻¹ the fit can be off by tens of cm⁻¹, and can hide a weak instability.", "A separate calculation of its harmonic spectrum, by frozen waves, found no imaginary mode at its own wavevectors."]}, "run_times": {"this_property": ["Drawing of randomly displaced supercells: 1 s on 4 vCPUs (AMD EPYC).", "r²SCAN+rVV10 single point, 70 runs: from 10 s (24 atoms, 12 k-points) to 47 s (40 atoms, 18 k-points) on 16 vCPUs (AMD EPYC), summing to 19 min.", "r²SCAN+rVV10 single point, 12 runs (24 atoms): from 22 s (2×2×2 k-mesh) to 45 s (9 k-points) on 4 vCPUs (AMD EPYC), summing to 6.4 min.", "r²SCAN DFPT permittivity and Born charges with their ground state (8 atoms, 54 k-points, further k-points of its own for the field's response): 75 s on 4 vCPUs (Intel Xeon 6975P-C).", "phono3py and FourPhonon, phonon Boltzmann transport with three-phonon scattering and randomly sampled four-phonon processes, after a fit of force constants to given forces (8 atoms, 1,331 three-phonon q-points): 65 s on 16 vCPUs (AMD EPYC).", "Together these used 5.9 vCPU-hours."]}}